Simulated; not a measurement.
{"formula": "Zn3O(SO4)2", "space_group": "P2_1/m", "property": "electronic permittivity and Born charges", "method": {"name": "HSE06 perturbation theory, with the ions held, on the structure from r²SCAN", "program": "dft", "known_error": "In our tests of HSE06 on 19 crystals without moments, the electronic permittivity was typically 2% from the measured one, and at worst 35% too low."}, "notes": ["Those differ slightly, which adds to the error of any difference between the runs, and can by itself fail a check.", "The indices and the reflectance, at normal incidence, hold well below the gap and above the vibrations, and the polarisability is by Clausius and Mossotti's relation. A single permittivity is a mean over directions, and the single index and the reflectance follow from the mean electronic permittivity. The principal indices are listed lowest first, and the birefringence is their spread.", "Tensors have x along a and y in the plane of a and b, and a Born tensor is that of the atom at its site's listed position, with a row for each direction of the field. An element's sites are numbered in the structure's order.", "The structure's stability wasn't tested in HSE06.", "The remaining notes are on the crystal's structure and ground state.", "The gap in r²SCAN is typically 20 to 30% too narrow, by our tests."], "caution": "Some of these results are doubtful; see the notes after them.", "values": {"electronic_permittivity": 2.69, "refractive_index": 1.64, "principal_refractive_indices": [1.634, 1.637, 1.652], "birefringence": 0.018, "reflectance_below_the_gap": 0.059, "electronic_polarisability_Å3_per_formula_unit": 14.9, "electronic_permittivity_tensor": [[2.67, 0, 0], [0, 2.73, 0], [0, 0, 2.68]], "born_charges_e": [{"site": "Zn1", "mean": 2.33, "tensor": [[2.49, 0.13, 0.07], [-0.18, 2.31, 0], [-0.06, 0.02, 2.19]]}, {"site": "Zn2", "mean": 2.4, "tensor": [[2.23, 0, -0.05], [0, 2.52, 0], [-0.21, 0, 2.44]]}, {"site": "Zn3", "mean": 2.4, "tensor": [[2.22, 0, 0.15], [0, 2.53, 0], [0.05, 0, 2.45]]}, {"site": "S1", "mean": 3.72, "tensor": [[3.68, 0, -0.54], [0, 3.88, 0], [0.59, 0, 3.6]]}, {"site": "S2", "mean": 3.88, "tensor": [[3.87, 0, 0.15], [0, 3.86, 0], [-0.06, 0, 3.91]]}, {"site": "O1", "mean": -1.82, "tensor": [[-1.64, 0, -0.03], [0, -1.92, 0], [0.07, 0, -1.89]]}, {"site": "O2", "mean": -1.53, "tensor": [[-0.98, 0, 0.06], [0, -0.95, 0], [-0.28, 0, -2.64]]}, {"site": "O3", "mean": -1.49, "tensor": [[-2.39, 0, 0.63], [0, -0.89, 0], [0.33, 0, -1.19]]}, {"site": "O4", "mean": -1.59, "tensor": [[-2.9, 0, -0.3], [0, -0.93, 0], [-0.17, 0, -0.95]]}, {"site": "O5", "mean": -1.57, "tensor": [[-0.93, 0, -0.35], [0, -0.94, 0], [-0.28, 0, -2.83]]}, {"site": "O6", "mean": -1.7, "tensor": [[-1.38, -0.45, 0.43], [-0.49, -2.37, 0.58], [0.48, 0.5, -1.36]]}, {"site": "O7", "mean": -1.66, "tensor": [[-1.44, -0.55, -0.31], [-0.64, -2.37, -0.34], [-0.47, -0.35, -1.19]]}]}, "structure": {"cell": {"a": 7.397, "b": 6.651, "c": 7.934, "beta": 117.83}, "sites": [["Zn", "2a", 0, 0, 0], ["Zn", "2e", 0.1662, 0.25, 0.7778], ["Zn", "2e", 0.3743, 0.25, 0.2572], ["S", "2e", 0.5556, 0.25, 0.7143], ["S", "2e", 0.8489, 0.25, 0.3], ["O", "2e", 0.1301, 0.25, 0.008], ["O", "2e", 0.3983, 0.25, 0.5135], ["O", "2e", 0.4529, 0.25, 0.8351], ["O", "2e", 0.6333, 0.25, 0.2556], ["O", "2e", 0.9775, 0.25, 0.506], ["O", "4f", 0.1085, 0.5698, 0.7869], ["O", "4f", 0.3108, 0.5703, 0.2422]], "relaxed_in": "r²SCAN", "starting_structure": "a measured one from the Crystallography Open Database"}, "ground_state": {"method": "r²SCAN", "program": "dft", "energy_above_hull_meV_per_atom": 6, "magnetic_order": "none"}, "notes_on_the_results": {"notes": ["The field's k-mesh was a little too coarse. So HSE06's response is corrected by two thirds of the change that r²SCAN shows from that mesh to a converged one, since HSE06's electronic permittivity changed by about that share in our tests. Uncorrected, the mean electronic permittivity is 2.69."]}, "run_times": {"this_property": ["HSE06 single point (28 atoms, 8 k-points): 18 s on 16 vCPUs (AMD EPYC).", "HSE06 DFPT permittivity and Born charges with their ground state (28 atoms, 8 k-points): 9.6 min on 16 vCPUs (AMD EPYC).", "r²SCAN DFPT permittivity and Born charges with their ground state (28 atoms, 8 k-points): 68 s on 16 vCPUs (AMD EPYC).", "r²SCAN DFPT permittivity and Born charges with their ground state (28 atoms, 36 k-points, further k-points of its own for the field's response): 20 s on 16 vCPUs (AMD EPYC).", "Together these used 3.0 vCPU-hours."]}}